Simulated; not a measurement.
{"material": "amorphous Si₃N₄ on 4H-SiC", "family": "amorphous insulators on GaN and silicon carbide", "design": {"channel": "4H-SiC", "host": "Si", "guest": "Si", "share": 0.4, "nitrogen": 1}, "what": "one periodic stack of amorphous Si₃N₄ and 4H-SiC(0001), with two interfaces", "formula": "C120H24N80Si174", "method": "Quenched from the melt with the learned potential PET-MAD, and partly relaxed in r²SCAN with the channel's inner planes held. The barriers use this stack's line-up, HSE06 edges for the channel, and dielectric-dependent PBE0 edges for the vibrating glass. The channel is two mirrored halves, whose backs are capped with hydrogen and face each other across a gap.", "check_against_measurements": {"summary": "Barriers for holes were compared with 18 photoemission values from three groups, mostly of simple oxides on GaN. A change of insulator within one group's values was 0.63 eV off, against 1.03 eV for predicting no change, but among the metal oxides alone it was hardly better than predicting no change. Barriers for electrons failed the same check (1.6 eV off, no better than no change), and oxynitrides, the interface's own dipole and the other properties are unchecked.", "properties": {"barrier for holes": {"bar": "missed, with an error in a change of 0.63 eV, where 0.5 was allowed and predicting no change gives 1.03", "least_change_taken_as_resolved": "0.65 eV"}}, "failed": {"barrier for electrons": "an error in a change of 1.63 eV, against a bar of 0.50 and 1.60 for predicting no change"}}, "known_limit": "Against 12 measured cases on GaN and SiC, ten of this method's conduction edges were within about 0.8 eV, as often high as low. MgO's was about 3 eV too low, and that of an oxide of Al and Ti 1.5 eV too high. So a change in the barrier for electrons between insulators was no better than predicting none.", "caveats": ["By our own rule, a cell is partly crystallised if its cations' strongest Bragg peak is over half a perfect crystal's. Glassy ones have 0.15 to 0.4 of it, and some lie between.", "The hybrid's gaps of these glasses can miss those of real films by about 2 eV either way. Silica's is 9.9 eV against a measured 8.9 (Afanas'ev and Stesmans, 2000), and MgO's barriers on GaN are 2.3 eV for holes and 0.1 for electrons, against a measured 1.2 and 2.8 (Supardan and colleagues, 2019)."], "quench_ps": 13.8, "partly_crystallised": false, "strongest_bragg_peak_of_the_cations": 0.419, "barriers_ev": {"electrons": 0.869, "holes": 0.649}, "r2scan_gap_at_one_k_point_ev": 2.754, "largest_force_left_ev_angstrom": 0.086, "structure_from_learned_potential": {"lattice_angstrom": [[9.228, 5.328, 0.0], [-9.228, 5.328, 0.0], [0.0, 0.0, 44.615]], "sites_fractional": [["Si", 0.0042, 0.5052, 0.614], ["Si", 0.1666, 0.8352, 0.6141], ["Si", 0.0061, 0.0063, 0.6136], ["Si", 0.1638, 0.3362, 0.6143], ["Si", 0.3344, 0.6735, 0.6142], ["Si", 0.3357, 0.1765, 0.6151], ["Si", 0.5071, 0.5037, 0.6148], ["Si", 0.6651, 0.8334, 0.6136], ["Si", 0.5057, 0.004, 0.6156], ["Si", 0.6642, 0.331, 0.6169], ["Si", 0.8363, 0.6745, 0.6137], ["Si", 0.8339, 0.1734, 0.615], ["C", 0.168, 0.6705, 0.5992], ["C", 0.3361, 0.0052, 0.6026], ["C", 0.1693, 0.1728, 0.5995], ["C", 0.3359, 0.5038, 0.6022], ["C", 0.501, 0.8374, 0.5996], ["C", 0.5034, 0.3364, 0.6003], ["C", 0.6686, 0.6697, 0.5991], ["C", 0.8349, 0.004, 0.6018], ["C", 0.6674, 0.1697, 0.6004], ["C", 0.8327, 0.5016, 0.6025], ["C", 0.0031, 0.8381, 0.5992], ["C", 0.9999, 0.3372, 0.5995], ["Si", 0.1668, 0.6672, 0.5575], ["Si", 0.334, 0.0011, 0.5588], ["Si", 0.1673, 0.1678, 0.5577], ["Si", 0.3339, 0.5006, 0.5586], ["Si", 0.5, 0.8341, 0.5577], ["Si", 0.5008, 0.3337, 0.5581], ["Si", 0.6667, 0.6669, 0.5575], ["Si", 0.8335, 0.0009, 0.5584], ["Si", 0.6665, 0.1673, 0.5582], ["Si", 0.8325, 0.4996, 0.5587], ["Si", 0.0005, 0.8341, 0.5575], ["Si", 0.9998, 0.3338, 0.5577], ["C", 0.1667, 0.5, 0.5438], ["C", 0.3333, 0.8333, 0.5438], ["C", 0.1667, 1.0, 0.5438], ["C", 0.3333, 0.3333, 0.5438], ["C", 0.5, 0.6667, 0.5438], ["C", 0.5, 0.1667, 0.5438], ["C", 0.6667, 0.5, 0.5438], ["C", 0.8333, 0.8333, 0.5438], ["C", 0.6667, 1.0, 0.5438], ["C", 0.8333, 0.3333, 0.5438], ["C", 0.0, 0.6667, 0.5438], ["C", 0.0, 0.1667, 0.5438], ["Si", 0.1667, 0.5, 0.5014], ["Si", 0.3333, 0.8333, 0.5014], ["Si", 0.1667, 1.0, 0.5014], ["Si", 0.3333, 0.3333, 0.5014], ["Si", 0.5, 0.6667, 0.5014], ["Si", 0.5, 0.1667, 0.5014], ["Si", 0.6667, 0.5, 0.5014], ["Si", 0.8333, 0.8333, 0.5014], ["Si", 0.6667, 1.0, 0.5014], ["Si", 0.8333, 0.3333, 0.5014], ["Si", 0.0, 0.6667, 0.5014], ["Si", 0.0, 0.1667, 0.5014], ["C", 0.1667, 0.6667, 0.4872], ["C", 0.3333, 0.0, 0.4872], ["C", 0.1667, 0.1667, 0.4872], ["C", 0.3333, 0.5, 0.4872], ["C", 0.5, 0.8333, 0.4872], ["C", 0.5, 0.3333, 0.4872], ["C", 0.6667, 0.6667, 0.4872], ["C", 0.8333, 0.0, 0.4872], ["C", 0.6667, 0.1667, 0.4872], ["C", 0.8333, 0.5, 0.4872], ["C", 0.0, 0.8333, 0.4872], ["C", 0.0, 0.3333, 0.4872], ["Si", 0.1667, 0.6667, 0.4449], ["Si", 0.3333, 0.0, 0.4449], ["Si", 0.1667, 0.1667, 0.4449], ["Si", 0.3333, 0.5, 0.4449], ["Si", 0.5, 0.8333, 0.4449], ["Si", 0.5, 0.3333, 0.4449], ["Si", 0.6667, 0.6667, 0.4449], ["Si", 0.8333, 0.0, 0.4449], ["Si", 0.6667, 0.1667, 0.4449], ["Si", 0.8333, 0.5, 0.4449], ["Si", 0.0, 0.8333, 0.4449], ["Si", 0.0, 0.3333, 0.4449], ["C", 1.0, 0.5, 0.4309], ["C", 0.1667, 0.8333, 0.4309], ["C", 0.0, 0.0, 0.4309], ["C", 0.1667, 0.3333, 0.4309], ["C", 0.3333, 0.6667, 0.4309], ["C", 0.3333, 0.1667, 0.4309], ["C", 0.5, 0.5, 0.4309], ["C", 0.6667, 0.8333, 0.4309], ["C", 0.5, 1.0, 0.4309], ["C", 0.6667, 0.3333, 0.4309], ["C", 0.8333, 0.6667, 0.4309], ["C", 0.8333, 0.1667, 0.4309], ["Si", 1.0, 0.5, 0.3885], ["Si", 0.1667, 0.8333, 0.3885], ["Si", 0.0, 0.0, 0.3885], ["Si", 0.1667, 0.3333, 0.3885], ["Si", 0.3333, 0.6667, 0.3885], ["Si", 0.3333, 0.1667, 0.3885], ["Si", 0.5, 0.5, 0.3885], ["Si", 0.6667, 0.8333, 0.3885], ["Si", 0.5, 1.0, 0.3885], ["Si", 0.6667, 0.3333, 0.3885], ["Si", 0.8333, 0.6667, 0.3885], ["Si", 0.8333, 0.1667, 0.3885], ["C", 0.1667, 0.6667, 0.3744], ["C", 0.3333, 0.0, 0.3744], ["C", 0.1667, 0.1667, 0.3744], ["C", 0.3333, 0.5, 0.3744], ["C", 0.5, 0.8333, 0.3744], ["C", 0.5, 0.3333, 0.3744], ["C", 0.6667, 0.6667, 0.3744], ["C", 0.8333, 0.0, 0.3744], ["C", 0.6667, 0.1667, 0.3744], ["C", 0.8333, 0.5, 0.3744], ["C", 0.0, 0.8333, 0.3744], ["C", 0.0, 0.3333, 0.3744], ["H", 0.1667, 0.6667, 0.3504], ["H", 0.3333, 0.0, 0.3504], ["H", 0.1667, 0.1667, 0.3504], ["H", 0.3333, 0.5, 0.3504], ["H", 0.5, 0.8333, 0.3504], ["H", 0.5, 0.3333, 0.3504], ["H", 0.6667, 0.6667, 0.3504], ["H", 0.8333, 0.0, 0.3504], ["H", 0.6667, 0.1667, 0.3504], ["H", 0.8333, 0.5, 0.3504], ["H", 0.0, 0.8333, 0.3504], ["H", 0.0, 0.3333, 0.3504], ["Si", 0.9952, 0.4982, 0.0027], ["Si", 0.1652, 0.8275, 0.9996], ["Si", 0.0092, 0.9989, 0.9995], ["Si", 0.1613, 0.326, 0.0012], ["Si", 0.3254, 0.6596, 0.0019], ["Si", 0.3339, 0.1682, 0.002], ["Si", 0.4983, 0.4983, 0.9983], ["Si", 0.659, 0.8306, 0.9986], ["Si", 0.498, 0.005, 0.9964], ["Si", 0.6688, 0.3368, 0.0026], ["Si", 0.8339, 0.6781, 0.9984], ["Si", 0.8323, 0.1651, 0.9961], ["C", 0.164, 0.6641, 0.0156], ["C", 0.3316, 0.998, 0.0134], ["C", 0.1663, 0.1656, 0.0156], ["C", 0.3317, 0.4957, 0.0144], ["C", 0.4946, 0.8342, 0.0121], ["C", 0.5009, 0.3356, 0.0148], ["C", 0.6629, 0.666, 0.013], ["C", 0.8342, 0.998, 0.0106], ["C", 0.6672, 0.1649, 0.0135], ["C", 0.8323, 0.5069, 0.0146], ["C", 0.0024, 0.8329, 0.0147], ["C", 0.9959, 0.329, 0.014], ["Si", 0.1662, 0.6666, 0.0572], ["Si", 0.3332, 0.9993, 0.056], ["Si", 0.1664, 0.1662, 0.0571], ["Si", 0.3334, 0.4991, 0.0566], ["Si", 0.4993, 0.8345, 0.0556], ["Si", 0.5003, 0.3344, 0.0568], ["Si", 0.666, 0.6662, 0.0558], ["Si", 0.8335, 0.0001, 0.055], ["Si", 0.6668, 0.1655, 0.0559], ["Si", 0.8331, 0.502, 0.0567], ["Si", 0.0005, 0.8332, 0.0565], ["Si", 0.9986, 0.3317, 0.0564], ["C", 0.1667, 0.5, 0.0704], ["C", 0.3333, 0.8333, 0.0704], ["C", 0.1667, 1.0, 0.0704], ["C", 0.3333, 0.3333, 0.0704], ["C", 0.5, 0.6667, 0.0704], ["C", 0.5, 0.1667, 0.0704], ["C", 0.6667, 0.5, 0.0704], ["C", 0.8333, 0.8333, 0.0704], ["C", 0.6667, 1.0, 0.0704], ["C", 0.8333, 0.3333, 0.0704], ["C", 0.0, 0.6667, 0.0704], ["C", 0.0, 0.1667, 0.0704], ["Si", 0.1667, 0.5, 0.1129], ["Si", 0.3333, 0.8333, 0.1129], ["Si", 0.1667, 1.0, 0.1129], ["Si", 0.3333, 0.3333, 0.1129], ["Si", 0.5, 0.6667, 0.1129], ["Si", 0.5, 0.1667, 0.1129], ["Si", 0.6667, 0.5, 0.1129], ["Si", 0.8333, 0.8333, 0.1129], ["Si", 0.6667, 1.0, 0.1129], ["Si", 0.8333, 0.3333, 0.1129], ["Si", 0.0, 0.6667, 0.1129], ["Si", 0.0, 0.1667, 0.1129], ["C", 0.1667, 0.6667, 0.127], ["C", 0.3333, 0.0, 0.127], ["C", 0.1667, 0.1667, 0.127], ["C", 0.3333, 0.5, 0.127], ["C", 0.5, 0.8333, 0.127], ["C", 0.5, 0.3333, 0.127], ["C", 0.6667, 0.6667, 0.127], ["C", 0.8333, 0.0, 0.127], ["C", 0.6667, 0.1667, 0.127], ["C", 0.8333, 0.5, 0.127], ["C", 0.0, 0.8333, 0.127], ["C", 0.0, 0.3333, 0.127], ["Si", 0.1667, 0.6667, 0.1693], ["Si", 0.3333, 0.0, 0.1693], ["Si", 0.1667, 0.1667, 0.1693], ["Si", 0.3333, 0.5, 0.1693], ["Si", 0.5, 0.8333, 0.1693], ["Si", 0.5, 0.3333, 0.1693], ["Si", 0.6667, 0.6667, 0.1693], ["Si", 0.8333, 0.0, 0.1693], ["Si", 0.6667, 0.1667, 0.1693], ["Si", 0.8333, 0.5, 0.1693], ["Si", 0.0, 0.8333, 0.1693], ["Si", 0.0, 0.3333, 0.1693], ["C", 1.0, 0.5, 0.1833], ["C", 0.1667, 0.8333, 0.1833], ["C", 0.0, 0.0, 0.1833], ["C", 0.1667, 0.3333, 0.1833], ["C", 0.3333, 0.6667, 0.1833], ["C", 0.3333, 0.1667, 0.1833], ["C", 0.5, 0.5, 0.1833], ["C", 0.6667, 0.8333, 0.1833], ["C", 0.5, 1.0, 0.1833], ["C", 0.6667, 0.3333, 0.1833], ["C", 0.8333, 0.6667, 0.1833], ["C", 0.8333, 0.1667, 0.1833], ["Si", 1.0, 0.5, 0.2257], ["Si", 0.1667, 0.8333, 0.2257], ["Si", 0.0, 0.0, 0.2257], ["Si", 0.1667, 0.3333, 0.2257], ["Si", 0.3333, 0.6667, 0.2257], ["Si", 0.3333, 0.1667, 0.2257], ["Si", 0.5, 0.5, 0.2257], ["Si", 0.6667, 0.8333, 0.2257], ["Si", 0.5, 1.0, 0.2257], ["Si", 0.6667, 0.3333, 0.2257], ["Si", 0.8333, 0.6667, 0.2257], ["Si", 0.8333, 0.1667, 0.2257], ["C", 0.1667, 0.6667, 0.2399], ["C", 0.3333, 0.0, 0.2399], ["C", 0.1667, 0.1667, 0.2399], ["C", 0.3333, 0.5, 0.2399], ["C", 0.5, 0.8333, 0.2399], ["C", 0.5, 0.3333, 0.2399], ["C", 0.6667, 0.6667, 0.2399], ["C", 0.8333, 0.0, 0.2399], ["C", 0.6667, 0.1667, 0.2399], ["C", 0.8333, 0.5, 0.2399], ["C", 0.0, 0.8333, 0.2399], ["C", 0.0, 0.3333, 0.2399], ["H", 0.1667, 0.6667, 0.2639], ["H", 0.3333, 0.0, 0.2639], ["H", 0.1667, 0.1667, 0.2639], ["H", 0.3333, 0.5, 0.2639], ["H", 0.5, 0.8333, 0.2639], ["H", 0.5, 0.3333, 0.2639], ["H", 0.6667, 0.6667, 0.2639], ["H", 0.8333, 0.0, 0.2639], ["H", 0.6667, 0.1667, 0.2639], ["H", 0.8333, 0.5, 0.2639], ["H", 0.0, 0.8333, 0.2639], ["H", 0.0, 0.3333, 0.2639], ["N", 0.004, 0.0434, 0.8629], ["N", 0.374, 0.4091, 0.8161], ["N", 0.5979, 0.4817, 0.7653], ["N", 0.5223, 0.2711, 0.8045], ["N", 0.2146, 0.1814, 0.9091], ["N", 0.501, 0.8034, 0.7043], ["Si", 0.6701, 0.1622, 0.6711], ["N", 0.9843, 0.4938, 0.9644], ["N", 0.3497, 0.1906, 0.9637], ["N", 0.8416, 0.7106, 0.6518], ["Si", 0.6342, 0.6827, 0.8742], ["N", 0.0485, 0.0195, 0.7552], ["N", 0.3795, 0.1987, 0.8577], ["N", 0.3192, 0.4942, 0.7184], ["Si", 0.9895, 0.426, 0.8946], ["Si", 0.6754, 0.6709, 0.7708], ["Si", 0.9896, 0.5101, 0.7216], ["N", 0.1304, 0.8178, 0.7595], ["Si", 0.4839, 0.976, 0.9204], ["N", 0.3327, 0.705, 0.6526], ["N", 0.0021, 0.8572, 0.7035], ["N", 0.8319, 0.3915, 0.9122], ["Si", 0.4318, 0.353, 0.7861], ["N", 0.1392, 0.8098, 0.653], ["N", 0.216, 0.3404, 0.8605], ["Si", 0.9268, 0.8957, 0.8867], ["N", 0.1555, 0.711, 0.8123], ["Si", 0.2984, 0.472, 0.9502], ["N", 0.8384, 0.9566, 0.9148], ["N", 0.3637, 0.0033, 0.9022], ["Si", 0.0287, 0.842, 0.9447], ["N", 0.6759, 0.2991, 0.8584], ["Si", 0.1898, 0.3402, 0.8225], ["N", 0.5445, 0.5069, 0.6532], ["N", 0.1698, 0.6655, 0.7065], ["N", 0.134, 0.5781, 0.9115], ["N", 0.691, 0.143, 0.7099], ["Si", 0.6697, 0.8359, 0.7187], ["N", 0.0916, 0.1713, 0.8075], ["N", 0.6407, 0.8212, 0.9602], ["Si", 0.0074, 0.8469, 0.6652], ["Si", 0.8305, 0.3523, 0.9496], ["Si", 0.9796, 0.3665, 0.7825], ["N", 0.7844, 0.9969, 0.8159], ["N", 0.7024, 0.7033, 0.7041], ["Si", 0.6499, 0.8174, 0.822], ["N", 0.9719, 0.3527, 0.705], ["N", 0.8325, 0.5349, 0.7158], ["Si", 0.5026, 0.3405, 0.6693], ["Si", 0.5037, 0.7047, 0.9362], ["Si", 0.8319, 0.6984, 0.8255], ["N", 0.8098, 0.747, 0.862], ["N", 0.9866, 0.4789, 0.8579], ["N", 0.8356, 0.1899, 0.9569], ["N", 0.8452, 0.0094, 0.7149], ["Si", 0.3495, 0.1447, 0.8947], ["Si", 0.8545, 0.7062, 0.7189], ["N", 0.5299, 0.0277, 0.8331], ["N", 0.1467, 0.7913, 0.9606], ["N", 0.8096, 0.5265, 0.8148], ["N", 0.5857, 0.7981, 0.8583], ["Si", 0.1918, 0.1672, 0.9476], ["Si", 0.3194, 0.3402, 0.7225], ["Si", 0.1488, 0.6829, 0.7764], ["Si", 0.3351, 0.6525, 0.7197], ["Si", 0.6463, 0.4186, 0.7305], ["Si", 0.671, 0.2668, 0.8959], ["N", 0.1319, 0.3115, 0.6529], ["N", 0.402, 0.0342, 0.7297], ["Si", 0.6904, 0.3778, 0.7882], ["N", 0.6718, 0.3372, 0.9642], ["N", 0.6351, 0.8026, 0.6518], ["N", 0.3275, 0.7483, 0.7541], ["N", 0.1146, 0.4368, 0.8102], ["N", 0.0215, 0.5161, 0.7602], ["Si", 0.5764, 0.118, 0.7402], ["N", 0.3364, 0.2145, 0.6535], ["N", 0.632, 0.2967, 0.6566], ["N", 0.2949, 0.6821, 0.8586], ["N", 0.4948, 0.0361, 0.9579], ["N", 0.6811, 0.6878, 0.8086], ["Si", 0.7702, 0.8068, 0.9388], ["Si", 0.0058, 0.863, 0.7729], ["Si", 0.1023, 0.1835, 0.7694], ["N", 0.801, 0.2874, 0.8045], ["N", 0.5258, 0.4953, 0.8739], ["N", 0.4876, 0.7867, 0.8073], ["Si", 0.9611, 0.0191, 0.8249], ["N", 0.1678, 0.3083, 0.9618], ["Si", 0.0172, 0.0172, 0.7178], ["N", 0.9685, 0.2319, 0.759], ["Si", 0.1366, 0.631, 0.9482], ["N", 0.6095, 0.7746, 0.7551], ["N", 0.2896, 0.6225, 0.9636], ["Si", 0.2744, 0.8721, 0.7365], ["N", 0.1639, 0.1809, 0.7048], ["N", 0.0593, 0.0065, 0.9621], ["N", 0.9788, 0.2536, 0.8994], ["N", 0.9703, 0.8665, 0.8108], ["N", 0.6026, 0.0258, 0.7704], ["N", 0.2902, 0.2892, 0.7606], ["Si", 0.3049, 0.6516, 0.8961], ["Si", 0.1692, 0.1815, 0.6663], ["Si", 0.098, 0.2041, 0.8834], ["N", 0.8457, 0.7361, 0.7565], ["Si", 0.1413, 0.5842, 0.835], ["N", 0.3599, 0.5303, 0.9142], ["Si", 0.8669, 0.1818, 0.7229], ["N", 0.0336, 0.5105, 0.6527], ["N", 0.6692, 0.2992, 0.7523], ["Si", 0.1684, 0.6749, 0.6667], ["Si", 0.6842, 0.0839, 0.8062], ["N", 0.0402, 0.0127, 0.652], ["N", 0.4923, 0.3551, 0.7081], ["Si", 0.5055, 0.2056, 0.95], ["N", 0.4401, 0.7978, 0.9155], ["Si", 0.3904, 0.3672, 0.8527], ["Si", 0.5125, 0.1828, 0.8383], ["Si", 0.5012, 0.8319, 0.6666], ["Si", 0.502, 0.8359, 0.7712], ["N", 0.8345, 0.2052, 0.6535], ["Si", 0.5108, 0.4807, 0.9139], ["N", 0.0094, 0.8354, 0.9083], ["N", 0.4736, 0.5053, 0.9585], ["Si", 0.6756, 0.6756, 0.6661], ["N", 0.5203, 0.2891, 0.9137], ["N", 0.852, 0.7325, 0.9606], ["N", 0.6595, 0.1033, 0.9069], ["N", 0.5366, 0.0014, 0.6546], ["Si", 0.9976, 0.345, 0.667], ["Si", 0.8282, 0.4054, 0.8378], ["Si", 0.4494, 0.8315, 0.8419], ["Si", 0.8249, 0.1149, 0.92], ["N", 0.6368, 0.6755, 0.9143]]}, "structure_after_r2scan": {"lattice_angstrom": [[9.228, 5.328, 0.0], [-9.228, 5.328, 0.0], [0.0, 0.0, 44.615]], "sites_fractional": [["Si", 0.0034, 0.502, 0.6137], ["Si", 0.1657, 0.8319, 0.6141], ["Si", 0.0057, 0.0035, 0.6136], ["Si", 0.1629, 0.3331, 0.6142], ["Si", 0.3337, 0.6709, 0.614], ["Si", 0.335, 0.174, 0.615], ["Si", 0.5065, 0.501, 0.6147], ["Si", 0.6645, 0.8307, 0.6136], ["Si", 0.5049, 0.0012, 0.6155], ["Si", 0.6635, 0.3284, 0.6166], ["Si", 0.8358, 0.6721, 0.6135], ["Si", 0.8331, 0.1706, 0.6147], ["C", 0.1675, 0.6681, 0.5991], ["C", 0.3353, 0.0027, 0.6028], ["C", 0.1687, 0.1704, 0.5993], ["C", 0.3353, 0.5014, 0.6023], ["C", 0.5006, 0.8351, 0.5995], ["C", 0.5027, 0.3341, 0.6001], ["C", 0.6681, 0.6675, 0.599], ["C", 0.8345, 0.0016, 0.6019], ["C", 0.6667, 0.1673, 0.6002], ["C", 0.8324, 0.4996, 0.6024], ["C", 0.0027, 0.8359, 0.5991], ["C", 0.9993, 0.3345, 0.5993], ["Si", 0.1667, 0.6669, 0.5574], ["Si", 0.3339, 0.0006, 0.5588], ["Si", 0.1672, 0.1674, 0.5576], ["Si", 0.3337, 0.5001, 0.5586], ["Si", 0.5, 0.8338, 0.5577], ["Si", 0.5007, 0.3333, 0.558], ["Si", 0.6667, 0.6665, 0.5574], ["Si", 0.8335, 0.0003, 0.5584], ["Si", 0.6664, 0.1669, 0.5581], ["Si", 0.8324, 0.4992, 0.5586], ["Si", 0.0005, 0.8337, 0.5574], ["Si", 0.9997, 0.3333, 0.5576], ["C", 0.1667, 0.5, 0.5438], ["C", 0.3333, 0.8333, 0.5438], ["C", 0.1667, 1.0, 0.5438], ["C", 0.3333, 0.3333, 0.5438], ["C", 0.5, 0.6667, 0.5438], ["C", 0.5, 0.1667, 0.5438], ["C", 0.6667, 0.5, 0.5438], ["C", 0.8333, 0.8333, 0.5438], ["C", 0.6667, 1.0, 0.5438], ["C", 0.8333, 0.3333, 0.5438], ["C", 0.0, 0.6667, 0.5438], ["C", 0.0, 0.1667, 0.5438], ["Si", 0.1667, 0.5, 0.5014], ["Si", 0.3333, 0.8333, 0.5014], ["Si", 0.1667, 1.0, 0.5014], ["Si", 0.3333, 0.3333, 0.5014], ["Si", 0.5, 0.6667, 0.5014], ["Si", 0.5, 0.1667, 0.5014], ["Si", 0.6667, 0.5, 0.5014], ["Si", 0.8333, 0.8333, 0.5014], ["Si", 0.6667, 1.0, 0.5014], ["Si", 0.8333, 0.3333, 0.5014], ["Si", 0.0, 0.6667, 0.5014], ["Si", 0.0, 0.1667, 0.5014], ["C", 0.1667, 0.6667, 0.4872], ["C", 0.3333, 0.0, 0.4872], ["C", 0.1667, 0.1667, 0.4872], ["C", 0.3333, 0.5, 0.4872], ["C", 0.5, 0.8333, 0.4872], ["C", 0.5, 0.3333, 0.4872], ["C", 0.6667, 0.6667, 0.4872], ["C", 0.8333, 0.0, 0.4872], ["C", 0.6667, 0.1667, 0.4872], ["C", 0.8333, 0.5, 0.4872], ["C", 0.0, 0.8333, 0.4872], ["C", 0.0, 0.3333, 0.4872], ["Si", 0.1667, 0.6667, 0.4449], ["Si", 0.3333, 0.0, 0.4449], ["Si", 0.1667, 0.1667, 0.4449], ["Si", 0.3333, 0.5, 0.4449], ["Si", 0.5, 0.8333, 0.4449], ["Si", 0.5, 0.3333, 0.4449], ["Si", 0.6667, 0.6667, 0.4449], ["Si", 0.8333, 0.0, 0.4449], ["Si", 0.6667, 0.1667, 0.4449], ["Si", 0.8333, 0.5, 0.4449], ["Si", 0.0, 0.8333, 0.4449], ["Si", 0.0, 0.3333, 0.4449], ["C", 1.0, 0.5, 0.4309], ["C", 0.1667, 0.8333, 0.4309], ["C", 0.0, 0.0, 0.4309], ["C", 0.1667, 0.3333, 0.4309], ["C", 0.3333, 0.6667, 0.4309], ["C", 0.3333, 0.1667, 0.4309], ["C", 0.5, 0.5, 0.4309], ["C", 0.6667, 0.8333, 0.4309], ["C", 0.5, 1.0, 0.4309], ["C", 0.6667, 0.3333, 0.4309], ["C", 0.8333, 0.6667, 0.4309], ["C", 0.8333, 0.1667, 0.4309], ["Si", 1.0, 0.5, 0.3885], ["Si", 0.1667, 0.8333, 0.3885], ["Si", 0.0, 0.0, 0.3885], ["Si", 0.1667, 0.3333, 0.3885], ["Si", 0.3333, 0.6667, 0.3885], ["Si", 0.3333, 0.1667, 0.3885], ["Si", 0.5, 0.5, 0.3885], ["Si", 0.6667, 0.8333, 0.3885], ["Si", 0.5, 1.0, 0.3885], ["Si", 0.6667, 0.3333, 0.3885], ["Si", 0.8333, 0.6667, 0.3885], ["Si", 0.8333, 0.1667, 0.3885], ["C", 0.1667, 0.6667, 0.3744], ["C", 0.3333, 0.0, 0.3744], ["C", 0.1667, 0.1667, 0.3744], ["C", 0.3333, 0.5, 0.3744], ["C", 0.5, 0.8333, 0.3744], ["C", 0.5, 0.3333, 0.3744], ["C", 0.6667, 0.6667, 0.3744], ["C", 0.8333, 0.0, 0.3744], ["C", 0.6667, 0.1667, 0.3744], ["C", 0.8333, 0.5, 0.3744], ["C", 0.0, 0.8333, 0.3744], ["C", 0.0, 0.3333, 0.3744], ["H", 0.1667, 0.6667, 0.3504], ["H", 0.3333, 0.0, 0.3504], ["H", 0.1667, 0.1667, 0.3504], ["H", 0.3333, 0.5, 0.3504], ["H", 0.5, 0.8333, 0.3504], ["H", 0.5, 0.3333, 0.3504], ["H", 0.6667, 0.6667, 0.3504], ["H", 0.8333, 0.0, 0.3504], ["H", 0.6667, 0.1667, 0.3504], ["H", 0.8333, 0.5, 0.3504], ["H", 0.0, 0.8333, 0.3504], ["H", 0.0, 0.3333, 0.3504], ["Si", 0.9946, 0.4961, 0.0026], ["Si", 0.1646, 0.8254, 0.9996], ["Si", 0.0084, 0.9969, 0.9994], ["Si", 0.1605, 0.3236, 0.0012], ["Si", 0.3251, 0.6576, 0.0017], ["Si", 0.3338, 0.1664, 0.002], ["Si", 0.498, 0.4974, 0.9985], ["Si", 0.6589, 0.8291, 0.9985], ["Si", 0.4976, 0.0026, 0.9965], ["Si", 0.6682, 0.3347, 0.0024], ["Si", 0.8333, 0.6762, 0.9985], ["Si", 0.8315, 0.1633, 0.9961], ["C", 0.1636, 0.6622, 0.0154], ["C", 0.331, 0.9964, 0.0133], ["C", 0.1661, 0.1639, 0.0156], ["C", 0.331, 0.494, 0.0144], ["C", 0.4941, 0.8322, 0.0121], ["C", 0.5007, 0.3343, 0.0147], ["C", 0.6626, 0.6649, 0.0132], ["C", 0.8337, 0.9966, 0.0106], ["C", 0.6666, 0.1634, 0.0135], ["C", 0.8318, 0.5049, 0.0145], ["C", 0.0019, 0.8311, 0.0147], ["C", 0.9956, 0.3276, 0.014], ["Si", 0.1661, 0.6663, 0.0571], ["Si", 0.3329, 0.9989, 0.056], ["Si", 0.1663, 0.1659, 0.0571], ["Si", 0.3332, 0.4987, 0.0566], ["Si", 0.499, 0.834, 0.0556], ["Si", 0.5003, 0.3343, 0.0568], ["Si", 0.6659, 0.6657, 0.0559], ["Si", 0.8335, 0.9998, 0.055], ["Si", 0.6667, 0.1651, 0.0558], ["Si", 0.8329, 0.5017, 0.0566], ["Si", 0.0005, 0.8329, 0.0565], ["Si", 0.9986, 0.3314, 0.0564], ["C", 0.1667, 0.5, 0.0704], ["C", 0.3333, 0.8333, 0.0704], ["C", 0.1667, 1.0, 0.0704], ["C", 0.3333, 0.3333, 0.0704], ["C", 0.5, 0.6667, 0.0704], ["C", 0.5, 0.1667, 0.0704], ["C", 0.6667, 0.5, 0.0704], ["C", 0.8333, 0.8333, 0.0704], ["C", 0.6667, 1.0, 0.0704], ["C", 0.8333, 0.3333, 0.0704], ["C", 0.0, 0.6667, 0.0704], ["C", 0.0, 0.1667, 0.0704], ["Si", 0.1667, 0.5, 0.1129], ["Si", 0.3333, 0.8333, 0.1129], ["Si", 0.1667, 1.0, 0.1129], ["Si", 0.3333, 0.3333, 0.1129], ["Si", 0.5, 0.6667, 0.1129], ["Si", 0.5, 0.1667, 0.1129], ["Si", 0.6667, 0.5, 0.1129], ["Si", 0.8333, 0.8333, 0.1129], ["Si", 0.6667, 1.0, 0.1129], ["Si", 0.8333, 0.3333, 0.1129], ["Si", 0.0, 0.6667, 0.1129], ["Si", 0.0, 0.1667, 0.1129], ["C", 0.1667, 0.6667, 0.127], ["C", 0.3333, 0.0, 0.127], ["C", 0.1667, 0.1667, 0.127], ["C", 0.3333, 0.5, 0.127], ["C", 0.5, 0.8333, 0.127], ["C", 0.5, 0.3333, 0.127], ["C", 0.6667, 0.6667, 0.127], ["C", 0.8333, 0.0, 0.127], ["C", 0.6667, 0.1667, 0.127], ["C", 0.8333, 0.5, 0.127], ["C", 0.0, 0.8333, 0.127], ["C", 0.0, 0.3333, 0.127], ["Si", 0.1667, 0.6667, 0.1693], ["Si", 0.3333, 0.0, 0.1693], ["Si", 0.1667, 0.1667, 0.1693], ["Si", 0.3333, 0.5, 0.1693], ["Si", 0.5, 0.8333, 0.1693], ["Si", 0.5, 0.3333, 0.1693], ["Si", 0.6667, 0.6667, 0.1693], ["Si", 0.8333, 0.0, 0.1693], ["Si", 0.6667, 0.1667, 0.1693], ["Si", 0.8333, 0.5, 0.1693], ["Si", 0.0, 0.8333, 0.1693], ["Si", 0.0, 0.3333, 0.1693], ["C", 1.0, 0.5, 0.1833], ["C", 0.1667, 0.8333, 0.1833], ["C", 0.0, 0.0, 0.1833], ["C", 0.1667, 0.3333, 0.1833], ["C", 0.3333, 0.6667, 0.1833], ["C", 0.3333, 0.1667, 0.1833], ["C", 0.5, 0.5, 0.1833], ["C", 0.6667, 0.8333, 0.1833], ["C", 0.5, 1.0, 0.1833], ["C", 0.6667, 0.3333, 0.1833], ["C", 0.8333, 0.6667, 0.1833], ["C", 0.8333, 0.1667, 0.1833], ["Si", 1.0, 0.5, 0.2257], ["Si", 0.1667, 0.8333, 0.2257], ["Si", 0.0, 0.0, 0.2257], ["Si", 0.1667, 0.3333, 0.2257], ["Si", 0.3333, 0.6667, 0.2257], ["Si", 0.3333, 0.1667, 0.2257], ["Si", 0.5, 0.5, 0.2257], ["Si", 0.6667, 0.8333, 0.2257], ["Si", 0.5, 1.0, 0.2257], ["Si", 0.6667, 0.3333, 0.2257], ["Si", 0.8333, 0.6667, 0.2257], ["Si", 0.8333, 0.1667, 0.2257], ["C", 0.1667, 0.6667, 0.2399], ["C", 0.3333, 0.0, 0.2399], ["C", 0.1667, 0.1667, 0.2399], ["C", 0.3333, 0.5, 0.2399], ["C", 0.5, 0.8333, 0.2399], ["C", 0.5, 0.3333, 0.2399], ["C", 0.6667, 0.6667, 0.2399], ["C", 0.8333, 0.0, 0.2399], ["C", 0.6667, 0.1667, 0.2399], ["C", 0.8333, 0.5, 0.2399], ["C", 0.0, 0.8333, 0.2399], ["C", 0.0, 0.3333, 0.2399], ["H", 0.1667, 0.6667, 0.2639], ["H", 0.3333, 0.0, 0.2639], ["H", 0.1667, 0.1667, 0.2639], ["H", 0.3333, 0.5, 0.2639], ["H", 0.5, 0.8333, 0.2639], ["H", 0.5, 0.3333, 0.2639], ["H", 0.6667, 0.6667, 0.2639], ["H", 0.8333, 0.0, 0.2639], ["H", 0.6667, 0.1667, 0.2639], ["H", 0.8333, 0.5, 0.2639], ["H", 0.0, 0.8333, 0.2639], ["H", 0.0, 0.3333, 0.2639], ["N", 0.0035, 0.0384, 0.8628], ["N", 0.3735, 0.4036, 0.8158], ["N", 0.5969, 0.4746, 0.7653], ["N", 0.5205, 0.2638, 0.8041], ["N", 0.2147, 0.1776, 0.909], ["N", 0.4984, 0.7976, 0.7042], ["Si", 0.6693, 0.1584, 0.6707], ["N", 0.9835, 0.4905, 0.9641], ["N", 0.351, 0.1897, 0.9635], ["N", 0.8408, 0.7087, 0.6516], ["Si", 0.6334, 0.6776, 0.8741], ["N", 0.0466, 0.0139, 0.7551], ["N", 0.3791, 0.1938, 0.8575], ["N", 0.3186, 0.4897, 0.7188], ["Si", 0.9884, 0.4202, 0.8944], ["Si", 0.6745, 0.6639, 0.7706], ["Si", 0.9908, 0.5042, 0.7209], ["N", 0.131, 0.815, 0.7601], ["Si", 0.4835, 0.9708, 0.9203], ["N", 0.3317, 0.7021, 0.6524], ["N", 0.0002, 0.8515, 0.7035], ["N", 0.8311, 0.3869, 0.9119], ["Si", 0.4302, 0.3458, 0.786], ["N", 0.1361, 0.8025, 0.6529], ["N", 0.2151, 0.3344, 0.8602], ["Si", 0.9252, 0.8909, 0.8866], ["N", 0.1527, 0.7029, 0.812], ["Si", 0.2956, 0.4673, 0.9499], ["N", 0.8367, 0.9521, 0.9147], ["N", 0.3655, 0.0008, 0.9021], ["Si", 0.0273, 0.8383, 0.9448], ["N", 0.6742, 0.2908, 0.8581], ["Si", 0.1893, 0.3346, 0.8222], ["N", 0.5454, 0.5031, 0.653], ["N", 0.1647, 0.6495, 0.7056], ["N", 0.1328, 0.5731, 0.9113], ["N", 0.6904, 0.1383, 0.7095], ["Si", 0.6679, 0.8298, 0.7185], ["N", 0.0913, 0.1653, 0.8073], ["N", 0.639, 0.8159, 0.9602], ["Si", 0.0069, 0.8423, 0.6652], ["Si", 0.8298, 0.3491, 0.9493], ["Si", 0.9779, 0.3602, 0.7822], ["N", 0.7846, 0.9902, 0.8159], ["N", 0.701, 0.6975, 0.7039], ["Si", 0.65, 0.8105, 0.8219], ["N", 0.971, 0.3452, 0.7048], ["N", 0.832, 0.5289, 0.7153], ["Si", 0.5021, 0.3368, 0.6692], ["Si", 0.5004, 0.698, 0.9369], ["Si", 0.8315, 0.6926, 0.8255], ["N", 0.8087, 0.7428, 0.8617], ["N", 0.9854, 0.4705, 0.8575], ["N", 0.8351, 0.187, 0.9568], ["N", 0.8431, 0.0026, 0.7148], ["Si", 0.3496, 0.1411, 0.8945], ["Si", 0.853, 0.6997, 0.7187], ["N", 0.5276, 0.0204, 0.8328], ["N", 0.145, 0.7872, 0.9605], ["N", 0.809, 0.5193, 0.8148], ["N", 0.5839, 0.7909, 0.8579], ["Si", 0.1925, 0.1641, 0.9475], ["Si", 0.3192, 0.3356, 0.7226], ["Si", 0.1462, 0.6753, 0.7762], ["Si", 0.3301, 0.647, 0.7189], ["Si", 0.6469, 0.4127, 0.7303], ["Si", 0.6698, 0.2619, 0.8956], ["N", 0.1293, 0.3049, 0.6528], ["N", 0.4062, 0.0394, 0.7308], ["Si", 0.689, 0.3737, 0.7881], ["N", 0.6711, 0.3333, 0.9639], ["N", 0.6327, 0.7976, 0.6518], ["N", 0.3272, 0.7465, 0.754], ["N", 0.1129, 0.43, 0.8099], ["N", 0.021, 0.5099, 0.7598], ["Si", 0.5814, 0.1161, 0.7405], ["N", 0.336, 0.2125, 0.6534], ["N", 0.6301, 0.2918, 0.6563], ["N", 0.2935, 0.6765, 0.8583], ["N", 0.4935, 0.0316, 0.9578], ["N", 0.6806, 0.6808, 0.8084], ["Si", 0.7676, 0.8018, 0.9386], ["Si", 0.0035, 0.8581, 0.7729], ["Si", 0.1008, 0.178, 0.7692], ["N", 0.801, 0.28, 0.8046], ["N", 0.5242, 0.4905, 0.8738], ["N", 0.4876, 0.7807, 0.8071], ["Si", 0.9607, 0.0137, 0.8249], ["N", 0.1673, 0.3043, 0.9618], ["Si", 0.0155, 0.0113, 0.7177], ["N", 0.9667, 0.2255, 0.7587], ["Si", 0.1355, 0.6275, 0.9479], ["N", 0.6083, 0.7671, 0.7549], ["N", 0.289, 0.6191, 0.9632], ["Si", 0.2837, 0.8809, 0.7404], ["N", 0.1632, 0.1753, 0.7048], ["N", 0.0608, 0.0036, 0.9621], ["N", 0.9782, 0.2484, 0.8993], ["N", 0.9689, 0.861, 0.8108], ["N", 0.6034, 0.0195, 0.7703], ["N", 0.2892, 0.2829, 0.7605], ["Si", 0.304, 0.6468, 0.8959], ["Si", 0.1686, 0.1769, 0.6663], ["Si", 0.0977, 0.1992, 0.8833], ["N", 0.845, 0.7295, 0.7563], ["Si", 0.1402, 0.5774, 0.8348], ["N", 0.3573, 0.5241, 0.9139], ["Si", 0.8659, 0.1756, 0.7226], ["N", 0.0335, 0.5045, 0.6521], ["N", 0.6745, 0.2966, 0.7524], ["Si", 0.1662, 0.6677, 0.6665], ["Si", 0.6846, 0.0773, 0.8062], ["N", 0.0416, 0.0083, 0.6519], ["N", 0.4923, 0.3506, 0.708], ["Si", 0.5048, 0.2015, 0.9495], ["N", 0.4396, 0.7924, 0.9153], ["Si", 0.3899, 0.3622, 0.8524], ["Si", 0.5102, 0.1757, 0.838], ["Si", 0.4997, 0.8279, 0.6665], ["Si", 0.5032, 0.8296, 0.7712], ["N", 0.8331, 0.2017, 0.6532], ["Si", 0.5091, 0.477, 0.9137], ["N", 0.0065, 0.8303, 0.9085], ["N", 0.4723, 0.5056, 0.9583], ["Si", 0.6748, 0.6717, 0.6659], ["N", 0.5204, 0.287, 0.9134], ["N", 0.8513, 0.7306, 0.9607], ["N", 0.6593, 0.0991, 0.907], ["N", 0.5367, 0.9975, 0.6544], ["Si", 0.9965, 0.3395, 0.6667], ["Si", 0.8267, 0.3966, 0.8375], ["Si", 0.4484, 0.8248, 0.8417], ["Si", 0.8246, 0.1109, 0.92], ["N", 0.6357, 0.6699, 0.9142]]}, "definitions": "The barrier for holes is the channel's valence edge less the insulator's, and that for electrons is the insulator's conduction edge less the channel's. By our own rule, the glass's valence edge passes over one filled level for every 20 anions, which in oxides usually puts it 0.2 to 0.7 eV under the highest, and with nitrogen can put it further. Its conduction edge passes over up to as many empty levels that are spread over fewer than ten atoms.", "run_times": ["r²SCAN and HSE06 on the channel's crystal (8 atoms): 8 s on 16 vCPUs (Intel Xeon).", "melt, quench and vibrations of the glass with PET-MAD, 6 runs (133 atoms): 1,193 to 2,616 s each on 4 vCPUs (AMD EPYC, Intel Xeon).", "r²SCAN relaxation of the glass in the DFT code, 4 runs (133 atoms): 79 to 290 s each on 16 vCPUs (AMD EPYC, Intel Xeon).", "levels of the glass in the DFT code, once with HSE06 and twice with dielectric-dependent PBE0, 4 runs (133 atoms): 159 to 554 s each on 16 vCPUs (AMD EPYC).", "r²SCAN relaxation of the glass in the DFT code, with no result, 2 runs: 426 to 489 s each on 16 vCPUs (AMD EPYC, Intel Xeon).", "melt and quench of the insulator on the channel with PET-MAD, 10 runs (302 atoms): 826 to 3,247 s each on 16 vCPUs (AMD EPYC, Intel Xeon).", "r²SCAN relaxation of the stack in the DFT code, 10 runs (398 atoms): 139 to 497 s each on 16 vCPUs (AMD EPYC, Intel Xeon)."]}